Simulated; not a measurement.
{"formula": "Hf2Fe7", "space_group": "C2/m", "property": "magnetic moments under pressure", "method": {"name": "r²SCAN, from cells of slightly less and more volume with the shape and atoms relaxed, at 0 K", "program": "dft", "known_error": "In our tests of r²SCAN on three strongly magnetic metals, the net moment's fall with pressure was within 12% of the measured one in two of them, but three times too small in YFe₂, and in 29 crystals whose d ln m/d ln V was 1 or more, another meta-GGA found no magnetic order in half, and typically differed by a factor of two in the rest."}, "notes": ["The values leave out spin–orbit coupling.", "The remaining notes are on the crystal's structure and ground state.", "r²SCAN puts the magnetic metals Cr, Fe and Co too low in energy beside many of their compounds, so one that has been made can seem unstable, most of all where that element is among its competing phases.", "r²SCAN can give a metal moments that are too large, or that the real one lacks, and can choose the wrong order."], "structure": {"cell": {"a": 4.814, "b": 8.399, "c": 6.325, "beta": 105.26}, "sites": [["Hf", "4i", 0.4108, 0, 0.7418], ["Fe", "2a", 0, 0, 0], ["Fe", "4e", 0.25, 0.25, 0], ["Fe", "8j", 0.1206, 0.1652, 0.3465]], "relaxed_in": "r²SCAN", "starting_structure": "a calculated one, made by putting other elements into a structure from the Materials Project or the Crystallography Open Database and relaxing it with the learned potential PET-OMat"}, "values": {"log_moment_slope_with_log_volume": 0.94, "hydrostatic_bulk_modulus_GPa": 153}, "ground_state": {"method": "r²SCAN", "program": "dft", "energy_above_hull_meV_per_atom": 32, "magnetic_order": "ferromagnetic"}, "notes_on_the_results": {"notes": ["With 2% less and more volume (steps of 0.02 in ln V), and the shape and atoms relaxed, in the same magnetic order, the pressure changes by +3.20 and −2.91 GPa, which is a bulk modulus of 153 GPa. Each 1% of volume changes a by 0.30%, b by 0.31% and c by 0.39%, and the angles too.", "The integral of the spin density's size, which is 2.33 μB per atom, changes by −1.88% when squeezed and by +1.87% when stretched, so d ln m/d ln V is 0.94. The net moment changes by −0.208 and +0.213 μB per formula unit."]}, "run_times": {"this_property": ["r²SCAN relaxation in a fixed cell, 7 runs (9 atoms, 700 k-points, spin-polarised): from 59 s (2 steps) to 92 s (4 steps) on 16 vCPUs (Intel Xeon), summing to 9.2 min."]}}